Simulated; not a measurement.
{"formula": "La12Sn5S28", "space_group": "P1", "property": "relaxed structure and formation energy", "method": {"name": "r²SCAN+rVV10", "program": "dft"}, "notes": ["A learned potential took the relaxation's first steps, and DFT finished it. No distortion of lower symmetry was looked for, except any that an order of spins or orbitals brings, so the crystal may be unstable against one.", "The values with spin–orbit coupling rest on a further run, with no atom moved. All the others leave it out.", "The hull is built from a list of measured and predicted phases of these elements, in the same method. Most of those were relaxed by a learned potential and then loosely by DFT, which in a few left the potential's cell as it was.", "A label such as La1 counts that element's sites, in the structure's order.", "The formation energy is relative to double hcp La, grey Sn and orthorhombic S₈.", "Our list of phases has no other structure of this formula, so none was compared.", "The relaxed crystal is itself among the listed phases, one from the Materials Project.", "The gap in r²SCAN+rVV10 is typically 20 to 30% too narrow, by our tests."], "caution": "Some of these results are doubtful; see the notes after them.", "structure": {"cell": {"a": 10.284, "b": 11.934, "c": 11.944, "alpha": 61.2, "beta": 64.5, "gamma": 64.47}, "sites": [["La", "1a", 0, 0, 0], ["La", "1a", -0.0028, 0.4896, 0.534], ["La", "1a", 0.0794, 0.7216, 0.7184], ["La", "1a", 0.0927, 0.1871, 0.2324], ["La", "1a", 0.2083, 0.0644, 0.5941], ["La", "1a", 0.2322, 0.5702, 0.0724], ["La", "1a", 0.4959, 0.446, 0.484], ["La", "1a", 0.5151, 0.9589, 0.961], ["La", "1a", 0.6437, 0.8303, 0.3273], ["La", "1a", 0.647, 0.2986, 0.8358], ["La", "1a", 0.7197, 0.533, 0.0347], ["La", "1a", 0.731, 0.0215, 0.5525], ["Sn", "1a", 0.1959, 0.8336, 0.2814], ["Sn", "1a", 0.2015, 0.337, 0.7885], ["Sn", "1a", 0.5271, 0.759, 0.6979], ["Sn", "1a", 0.5332, 0.2557, 0.1983], ["Sn", "1a", 0.865, 0.4878, 0.3012], ["S", "1a", 0.0074, 0.4813, 0.0677], ["S", "1a", 0.0301, 0.9908, 0.5248], ["S", "1a", 0.1079, 0.327, 0.3697], ["S", "1a", 0.1316, 0.8191, 0.8628], ["S", "1a", 0.1959, 0.6435, 0.4787], ["S", "1a", 0.1975, 0.1416, 0.9793], ["S", "1a", 0.2851, 0.2994, 0.5831], ["S", "1a", 0.2955, 0.7967, 0.076], ["S", "1a", 0.3407, 0.4746, 0.7546], ["S", "1a", 0.3562, 0.9568, 0.2405], ["S", "1a", 0.3785, 0.2907, 0.0734], ["S", "1a", 0.385, 0.7939, 0.5626], ["S", "1a", 0.434, 0.9626, 0.7368], ["S", "1a", 0.436, 0.4617, 0.2371], ["S", "1a", 0.5239, 0.0708, 0.4003], ["S", "1a", 0.5385, 0.5562, 0.8833], ["S", "1a", 0.5907, 0.1773, 0.717], ["S", "1a", 0.6255, 0.6525, 0.2342], ["S", "1a", 0.7022, 0.0068, 0.0486], ["S", "1a", 0.7118, 0.496, 0.5376], ["S", "1a", 0.7599, 0.7924, 0.8346], ["S", "1a", 0.7697, 0.2979, 0.3399], ["S", "1a", 0.7729, 0.7641, 0.5417], ["S", "1a", 0.7751, 0.2675, 0.0423], ["S", "1a", 0.9511, 0.9887, 0.2701], ["S", "1a", 0.9597, 0.5002, 0.7846], ["S", "1a", 0.9627, 0.6748, 0.2574], ["S", "1a", 0.9648, 0.2072, 0.7484]], "relaxed_in": "r²SCAN+rVV10", "before_relaxation": {"source": "a calculated one from the Materials Project", "space_group": "P1", "cell": {"a": 10.385, "b": 12.018, "c": 12.021, "alpha": 60.64, "beta": 64.42, "gamma": 64.41}, "sites": [["La", "1a", 0, 0, 0], ["La", "1a", 0.0031, 0.4917, 0.5249], ["La", "1a", 0.0841, 0.7196, 0.7201], ["La", "1a", 0.098, 0.1929, 0.2261], ["La", "1a", 0.2135, 0.0615, 0.5945], ["La", "1a", 0.2353, 0.5729, 0.074], ["La", "1a", 0.5027, 0.4452, 0.4777], ["La", "1a", 0.5222, 0.9574, 0.958], ["La", "1a", 0.6418, 0.8262, 0.3271], ["La", "1a", 0.6525, 0.2981, 0.8315], ["La", "1a", 0.729, 0.5286, 0.0302], ["La", "1a", 0.7393, 0.018, 0.5509], ["Sn", "1a", 0.1994, 0.8389, 0.2808], ["Sn", "1a", 0.2044, 0.3365, 0.7811], ["Sn", "1a", 0.5339, 0.7586, 0.696], ["Sn", "1a", 0.5368, 0.2539, 0.1947], ["Sn", "1a", 0.8685, 0.4954, 0.2899], ["S", "1a", 0.0158, 0.4877, 0.056], ["S", "1a", 0.0309, 0.9925, 0.53], ["S", "1a", 0.112, 0.3348, 0.3598], ["S", "1a", 0.1311, 0.8202, 0.8639], ["S", "1a", 0.201, 0.6441, 0.4771], ["S", "1a", 0.2027, 0.1409, 0.9752], ["S", "1a", 0.2902, 0.2998, 0.575], ["S", "1a", 0.2939, 0.8019, 0.0755], ["S", "1a", 0.3481, 0.4718, 0.7447], ["S", "1a", 0.3597, 0.9629, 0.2377], ["S", "1a", 0.3827, 0.2955, 0.0663], ["S", "1a", 0.3857, 0.7938, 0.5654], ["S", "1a", 0.4427, 0.9628, 0.7328], ["S", "1a", 0.4449, 0.4602, 0.2327], ["S", "1a", 0.5308, 0.0655, 0.3969], ["S", "1a", 0.5396, 0.5563, 0.885], ["S", "1a", 0.606, 0.1737, 0.7116], ["S", "1a", 0.6265, 0.6563, 0.2243], ["S", "1a", 0.7071, 0.0029, 0.0455], ["S", "1a", 0.7158, 0.5019, 0.5274], ["S", "1a", 0.767, 0.7905, 0.8338], ["S", "1a", 0.7775, 0.3036, 0.329], ["S", "1a", 0.7773, 0.7643, 0.5363], ["S", "1a", 0.7782, 0.2656, 0.0362], ["S", "1a", 0.9566, 0.9964, 0.2689], ["S", "1a", 0.9632, 0.5007, 0.7761], ["S", "1a", 0.9632, 0.6827, 0.2504], ["S", "1a", 0.9678, 0.2047, 0.7433]]}}, "values": {"formation_energy_eV_per_atom": -1.879, "energy_above_hull_meV_per_atom": 25, "cohesive_energy_eV_per_atom": 5.31, "band_gap_eV": 1.86, "density_g_per_cm3": 4.72, "volume_Å3_per_atom": 24.71, "magnetic_order": "none", "formation_energy_with_spin_orbit_eV_per_atom": -1.878, "band_gap_with_spin_orbit_eV": 1.84, "dimensions_of_bonding": 3, "is_polar": true, "nearest_neighbours_Å": {"Sn–S": 2.35, "La–S": 2.8}, "neighbours": {"La1, La3 and La8": "8 S (7 at 2.81 to 3.16 and 1 at 3.66 to 3.72 Å) [1 more S at 4.19 to 4.26 Å]", "La2, La4 and La7": "8 S at 2.87 to 3.17 Å", "La5, La10 and La12": "8 S at 2.80 to 3.25 Å", "La6, La9 and La11": "8 S (7 at 2.91 to 3.06 and 1 at 3.46 to 3.49 Å) [1 more S at 4.01 to 4.12 Å]", "Sn1, Sn2, Sn3 and Sn4": "4 S at 2.35 to 2.42 Å [SnS₄ tetrahedron, angles 99 to 118°]", "Sn5": "6 S at 2.55 to 2.61 Å [SnS₆ octahedron, angles 85 to 94°]", "S1, S3, S18 and S27": "1 Sn at 2.55 to 2.59 Å and 4 La (3 at 2.91 to 3.09 and 1 at 3.47 to 3.72 Å)", "S2, S17 and S28": "4 La at 2.80 to 3.17 Å", "S4, S19 and S21": "4 La at 2.81 to 3.20 Å", "S5, S6, S7, S8, S9, S10, S11, S12, S13, S14, S15, S16, S23, S24, S25 and S26": "1 Sn at 2.35 to 2.42 Å and 3 La at 2.87 to 3.25 Å", "S20 and S22": "1 Sn at 2.60 to 2.61 Å and 4 La at 2.88 to 3.49 Å"}, "shortest_distances_of_other_pairs_Å": {"La–Sn": 3.59}, "lowest_mixture_of_other_formulas": [{"formula": "La2SnS5", "space_group": "Pbam", "share_of_atoms": 0.889, "formation_energy_eV_per_atom": -1.824, "structure_is_from": "the Materials Project"}, {"formula": "La2S3", "space_group": "Pnma", "share_of_atoms": 0.111, "formation_energy_eV_per_atom": -2.538, "structure_is_from": "the Materials Project"}], "energy_above_that_mixture_meV_per_atom": 25}, "measured": ["Measured on La3Sn1.25S7 (alloy, hexagonal, P63): density 4.775 g/cm³ (single crystal, calculated from X-ray cell)."], "notes_on_the_results": {"notes": ["Through its 8 S, each La shares faces with 2 La and 0 to 1 Sn, edges with 4 La and 1 Sn, and corners with 6 La and 2 to 3 Sn. Through their 4 S, Sn1 to Sn4 each share edges with 3 La, and corners with 6 La. Through its 6 S, Sn5 shares faces with 6 La, and corners with 6 La.", "No moments survive from a start with parallel spins.", "Whether the band gap is direct is left open, since the calculated cell is nearly 2 copies of a smaller one, whose bands it folds together."], "on_the_method": {"known_error": "On compounds with a large volume per atom in our tests, it missed measured formation enthalpies by 0.06 eV per atom and volumes by 1.7% on average. Its competing phases and elements may have used any of our builds. Put on one zero, their energies agreed within 0.13 meV per atom in nine of ten, but about one magnetic run in fifty ended in another state."}}, "run_times": {"relaxation_and_ground_state": ["The learned potential PET-MAD, first guess at the structure, which DFT may not use (45 atoms): 13 s on 4 vCPUs (AMD EPYC).", "r²SCAN+rVV10 single point, 3 runs (45 atoms): from 15 s (8 k-points) to 65 s (48 k-points) on 16 vCPUs (AMD EPYC), summing to 2.0 min.", "r²SCAN+rVV10 relaxation (45 atoms, 12 k-points, 6 steps): 41 s on 16 vCPUs (AMD EPYC).", "r²SCAN+rVV10 single point with band energies, 2 runs (45 atoms, 12 k-points): 38 s (bands at 14 k-points) and 83 s (bands at 48 k-points) on 16 vCPUs (AMD EPYC).", "r²SCAN+rVV10+SOC single point with band energies (45 atoms, 8 k-points, bands at 10 k-points): 2.1 min on 16 vCPUs (AMD EPYC).", "Together these used 1.8 vCPU-hours."]}}